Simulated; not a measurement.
{"formula": "V", "space_group": "Im-3m", "property": "the elastic constants, and the bulk, shear and Young's moduli", "method": {"name": "small strains, starting from the crystal as relaxed in SCAN", "program": "VASP 6.6.1", "run_in": "SCAN", "as_run": ["VASP strained the relaxed crystal, in SCAN."], "in_general": "The cell is strained slightly along each independent direction, its atoms are relaxed, and the elastic constants are read from the stresses, in the ground state's own method and magnetic order. The moduli are Hill's means for a dense polycrystal at 0 K. They say how a perfect crystal gives at first, and nothing of when it yields or breaks. Our DFT code, VASP or ABINIT gives the forces and stresses, and our own scripts fit the constants to them. Outside our DFT code they also relax the atoms, and they correct VASP's stress for its cutoff."}, "notes": ["VASP strained the relaxed crystal, in SCAN."], "caution": "Some of these results are doubtful; see the notes after them.", "values": {"bulk_modulus_in_GPa": null, "shear_modulus_in_GPa": null, "Young's_modulus_in_GPa": null}, "structure": {"cell": {"a": 2.974}, "sites": [["V", "2a", 0, 0, 0]], "relaxed_in": "SCAN", "starting_structure": "a measured one from the Crystallography Open Database"}, "notes_on_the_results": {"notes": ["Stiffness: no reliable result. A strained cell lies 1.5 meV per atom lower than it would if its stress were linear in the strain, so the stresses give no reliable elastic constants. That can happen where a strain lets an open shell's orbitals or spins settle into another state, or where the crystal is near an instability.", "A linear fit to the stresses all the same gives, in GPa, C₁₁ = 253, C₁₂ = 132, C₄₄ = 10.4 (atoms relaxed under strains of about 2%). Hill's mean of those gives a bulk modulus of 172 GPa and a shear modulus of 22.9 GPa. These numbers may be far off, and don't count as results."]}, "run_times": {"this_calculation": ["The learned potential PET-OMat, finite-difference Hessian to precondition DFT's relaxation, 3 runs (1 atom): 1 s each on 4 vCPUs (AMD EPYC), summing to 3 s.", "VASP, SCAN relaxation in a fixed cell for the elastic constants, 3 runs (1 atom, 32×32×32 k-mesh, spin-polarised, 1 step): 18 to 68 min each on 16 vCPUs (AMD EPYC), summing to 2.0 h.", "Together these used 32 vCPU-hours."]}}